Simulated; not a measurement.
{"formula": "RbAg2YCl6", "space_group": "R3", "property": "band gap", "method": {"name": "HSE06, without phonons or spin–orbit coupling, but for the values that name the coupling", "program": "dft", "known_error": "In our tests on 80 compounds of Cu or Ag, HSE06 missed the measured gap by 0.35 eV on average, and was usually too narrow."}, "notes": ["Coordinates of k are in the reciprocal axes of the conventional cell."], "structure": {"cell": {"a": 7.002, "c": 19.203}, "sites": [["Rb", "3a", 0, 0, 0], ["Ag", "3a", 0, 0, 0.1974], ["Ag", "3a", 0, 0, 0.7209], ["Y", "3a", 0, 0, 0.529], ["Cl", "9b", 0.0051, 0.3279, 0.4577], ["Cl", "9b", 0.1013, 0.7574, 0.2846]], "relaxed_in": "r²SCAN+rVV10", "starting_structure": "a calculated one from the Alexandria database"}, "values": {"band_gap_eV": 3.93, "gap_type": "indirect", "valence_top_at": "zone-boundary point k = (0, 0.5, 1)", "conduction_bottom_at": "Γ", "least_direct_gap_eV": 3.98, "least_direct_gap_at": "Γ", "band_gap_with_spin_orbit_eV": 3.9}, "ground_state": {"method": "r²SCAN+rVV10", "program": "dft", "energy_above_hull_meV_per_atom": 51, "band_gap_eV": 2.93, "magnetic_order": "none"}, "notes_on_the_results": {"notes": ["The gap with spin–orbit coupling is HSE06's, less the 0.03 eV that the coupling takes from the gap in r²SCAN on this structure."]}, "run_times": {"this_property": ["HSE06 single point with band energies (10 atoms, 50 k-points, bands at 3 k-points): 47 s on 16 vCPUs (Intel Xeon).", "r²SCAN single point, 2 runs (10 atoms): 11 s (50 k-points) and 20 s (162 k-points) on 4 vCPUs (Intel Xeon).", "r²SCAN single point with band energies, 3 runs (10 atoms, 50 k-points): from 18 s (bands at 17 k-points) to 35 s (bands at 41 k-points) on 4 vCPUs (Intel Xeon), summing to 71 s.", "r²SCAN+SOC single point with band energies (10 atoms, 50 k-points, with a search for the band edges over many further k-points): 30 s on 16 vCPUs (Intel Xeon).", "Together these used 27 vCPU-minutes.", "Of these, the runs added for a study of the band edges with spin–orbit coupling (methods run: r²SCAN, r²SCAN+SOC) used 15 vCPU-minutes.", "A calculation may also rest on runs that weren't added for it."]}}